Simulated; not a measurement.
{"step": "SiHF* → SiH* + F*", "face": "Ti₅Si₃(0001)", "about": "Part of a network of reactions for the thermal atomic layer deposition of Ti5Si3 on itself. The slab was cut from the crystal at rev-vdW-DF2's lattice (a = 7.444, c = 5.105 Å), and is 7.7 Å thick, with its lowest 53% of atoms held and Si and Ti outermost. In rev-vdW-DF2 it had the lowest surface energy of 13 endings of 3 low-index faces that aren't polar, each in its smallest cell, at chemical potentials midway between those of the film's equilibria with its two neighbouring solids. It's a magnet in rev-vdW-DF2, with up to 0.3 μB on an atom, and the learned potentials that proposed its structures take no spin. In rev-vdW-DF2's tests of this slab with Cl, CO and an adatom, a finer k-mesh than the energies' moved an energy of adsorption by up to 0.005 eV (0.2%), and more held layers by 0.08 eV (3.8%), where the percentages are of those energies' mean size. The moments lie in the slab's held underside, and the calculated crystal has none. They vary by a few μB a cell with the method and the k-mesh, at little cost in energy. r²SCAN+rVV10 would make the clean slab a stronger magnet, and 10 meV an atom lower than without spin, but that state isn't used.", "method": "Plane-wave PAW DFT in our DFT code. rev-vdW-DF2 made the structures and vibrations, from starts that learned potentials proposed, and r²SCAN+rVV10, optB88-vdW and RPBE are single points on those structures. optB88-vdW is close kin to rev-vdW-DF2, so their agreement shows little, and RPBE has no dispersion, so it binds large fragments too weakly. A star marks what is adsorbed. Each fragment is alone in its cell on a clean face, where a film that grows is crowded and rough. Energies are electronic, with no zero-point energy unless they say so. The slab is Ti54Si36, with its lowest 48 atoms held, in a cell of 1.44 nm² by 25 Å, with a dipole correction. Its k-mesh is 2×2 shifted for structures and 3×3 shifted for energies, which are extrapolated from a Gaussian smearing of 0.2 eV. Each energy had a search for lower electronic states. rev-vdW-DF2's also tested for a magnet, and the other methods have spin only where it found one. Wavenumbers are with the slab held still, so by the reduced mass the stretch of a bond to one of its atoms is too low, by up to about half where that atom is much the lighter. Reactants and products are each at their lowest found, and apart, from runs that aren't among those timed here. Atoms count as bonded within 1.22 times the sum of their covalent radii plus 0.1 Å, and hollows of different stacking aren't told apart.", "search": "The learned potential PET-MAD began 18 scans and 40 guesses with the bonds half made, and refined the lowest, which it also tried at 24 other places. Another learned potential climbed from 32 copies of the lowest tops. DFT tried 1 of the lowest paths, and a lower one may exist. Moves between sites and conformers are taken to be faster than the step. One calculator jumped between all these structures, which is the likely cause of any warning on its trajectory's energy.", "known_errors": ["Against 15 barriers of small molecules on Ru, Rh, Ir and NiAl, derived from measurements (three are those of functionals that match molecular beams, one of them RPBE), the mean absolute error was 0.41 eV (46% of the mean size) in rev-vdW-DF2, 0.50 (55%) in r²SCAN+rVV10, 0.35 (39%) in optB88-vdW and 0.16 (18%) in RPBE. On average rev-vdW-DF2 put the 7 from the gas 0.56 eV (77%) too low, the 5 splittings on the surface 0.29 eV (31%) too low and the 3 recombinations 0.28 eV (22%) too high. In rev-vdW-DF2, 29 differences between them of over 0.2 eV (0.87 on average) were 58% off, and 86% had the right sign. So rev-vdW-DF2 missed our pass mark (0.2 eV and 25%, with differences under 50% off and 85% right in sign). RPBE met it. Trends between faces are barely tested. No measured case had a halogen, a precursor or a large ligand, or was on Mo or a silicide.", "A random 162 steps were searched again on PET-MAD alone, about three times as hard and from another seed. In rev-vdW-DF2 its top was over 0.1 eV lower (about 14% of a typical barrier) in 24, and that much higher in 11. Only 10 of the lower ones were converged saddles that lead to the products, and those were at most 0.5 eV lower.", "As a test of the program alone, VASP made r²SCAN+rVV10 single points on the same structures for 1099 steps of smaller fragments without spin. Its barriers differed from our DFT code's by a mean 0.004 eV (0.6% of their mean size), and by at most 0.03."], "outcome": "The top is a saddle that was converged on DFT's forces, with a negative curvature along its mode. DFT relaxations from its two sides gave the structures before and after it. Those could stop at 0.05 eV/Å, so either may be a shelf and no true minimum.", "top_above_the_reactants_eV": {"rev-vdW-DF2": 0.18, "r²SCAN+rVV10": 0.24, "optB88-vdW": 0.17, "RPBE": 0.14, "range": "0.10 eV, 55% of their mean size (0.07 eV without RPBE)"}, "reaction_energy_eV": {"rev-vdW-DF2": -0.95, "r²SCAN+rVV10": -1.0, "optB88-vdW": -0.93, "RPBE": -0.76, "range": "0.24 eV, 26% of their mean size (0.07 eV without RPBE)", "signs": "agree"}, "rates": {"about": "By transition-state theory, at kT/h over the highest in free energy of the top and the two sides, with no tunnelling, diffusion or count of equivalent paths. Where two fragments meet, a constant is per site, and is to be multiplied by both coverages. The adsorbate's atoms vibrate harmonically on a rigid slab, with imaginary modes and those under 50 cm⁻¹ raised to that, which understates the entropy of what is loosely bound.", "°C": [200, 300, 400], "forward": {"rev-vdW-DF2_zero_point_change_to_the_top_eV": -0.03, "rev-vdW-DF2_prefactor_over_the_top_at_300_°C_per_s": "7.7e+12", "log10_rate_constant_per_s": {"rev-vdW-DF2": [11.3, 11.6, 11.8], "r²SCAN+rVV10": [10.6, 11.0, 11.3], "optB88-vdW": [11.3, 11.6, 11.8], "RPBE": [11.6, 11.9, 12.1], "range": [1.0, 0.9, 0.8], "range_without_RPBE": [0.7, 0.6, 0.5]}}, "backward": {"rev-vdW-DF2_zero_point_change_to_the_top_eV": -0.01, "rev-vdW-DF2_prefactor_over_the_top_at_300_°C_per_s": "6.1e+12", "log10_rate_constant_per_s": {"rev-vdW-DF2": [0.9, 3.0, 4.5], "r²SCAN+rVV10": [-0.3, 2.0, 3.6], "optB88-vdW": [1.2, 3.3, 4.7], "RPBE": [3.3, 5.0, 6.2], "range": [3.6, 3.0, 2.6], "range_without_RPBE": [1.5, 1.3, 1.1]}}}, "in_rev-vdW-DF2": {"apart": {"SiHF*": "F to 1 Ti; Si to 3 Ti; H to 1 Ti", "F*": "F to 3 Ti", "SiH*": "Si to 1 Si and 3 Ti; H to 1 Ti"}, "along_the_path": {"before": {"eV_against_the_top_on_the_structures_mesh": -0.18, "parting_F1–Si2_Å": 1.77, "bonded": "F to 1 Ti; Si to 3 Ti; H to 1 Ti"}, "top": {"eV_against_the_top_on_the_structures_mesh": 0.0, "parting_F1–Si2_Å": 2.31, "bonded": "F to 1 Ti; Si to 1 Si and 3 Ti; H to 1 Ti"}, "after": {"eV_against_the_top_on_the_structures_mesh": -0.09, "parting_F1–Si2_Å": 3.05, "bonded": "F to 1 Ti; Si to 1 Si and 3 Ti; H to 1 Ti"}}, "at_the_top": {"bonds_to_the_slab_Å": {"F1–Ti(s)": [1.87], "Si2–Ti(s)": [2.42, 2.57, 2.83], "Si2–Si(s)": [2.83], "H3–Ti(s)": [2.05]}, "own_bonds_Å": {"Si2–H3": 1.56}, "bader_charge_e": -1.11, "bader_charges_e": {"F1": -0.7, "Si2": 0.24, "H3": -0.65}, "work_function_eV": {"clean": 4.54, "with_it": 4.82}, "d_band_centre_of_the_bonded_atoms_when_clean_eV": 0.95, "moment_of_the_cell_μB": {"clean": 2.07, "with_it": 2.82}, "largest_move_of_a_slab_atom_Å": 0.35, "wavenumbers_cm-1": "151i 146 156 234 262 467 521 787 1787", "structure_Å": "F1 0.00 0.00 2.00; Si2 0.21 2.28 1.66; H3 -1.33 2.47 1.84; Ti(s) 0.07 -0.11 0.14; Ti(s) -1.54 2.59 -0.19; Ti(s) 1.72 2.61 -0.19; Si(s) 0.09 4.57 0.00"}}, "doubts": ["Some of these results are doubtful; see the notes after them."], "notes_on_the_results": {"doubts": ["SiHF* has no spin in r²SCAN+rVV10, which would make the slab a stronger magnet. Its energy includes rev-vdW-DF2's change with spin less the clean slab's, of -0.01 eV.", "SiHF* had the program's warning on its electronic state: unconfirmed state.", "F* has no spin in r²SCAN+rVV10, which would make the slab a stronger magnet. Its energy includes rev-vdW-DF2's change with spin less the clean slab's, of -0.04 eV.", "F* had the program's warning on its electronic state: changed order, unconfirmed state.", "SiH* has no spin in r²SCAN+rVV10, which would make the slab a stronger magnet. Its energy includes rev-vdW-DF2's change with spin less the clean slab's, of -0.01 eV.", "SiH* had the program's warning on its electronic state: unconfirmed state.", "The top has no spin in r²SCAN+rVV10, which would make the slab a stronger magnet. Its energy includes rev-vdW-DF2's change with spin less the clean slab's, of -0.02 eV.", "The top had the program's warning on its electronic state: unconfirmed state."]}, "run_times": ["a search for a fragment's poses with the learned potential PET-MAD (93 atoms): 298 s on 16 vCPUs (Intel Xeon).", "a search for a step's saddles with the learned potential PET-MAD (93 atoms): 705 s on 16 vCPUs (Intel Xeon).", "rev-vdW-DF2 search for a saddle and its ends in our DFT code, with the learned potential PET-MAD choosing the steps (93 atoms): 1,285 s on 16 vCPUs (Intel Xeon).", "rev-vdW-DF2 relaxation of a slab in our DFT code (90 atoms): 360 s on 16 vCPUs (AMD EPYC).", "rev-vdW-DF2 single point on a slab in our DFT code, with a search for lower electronic states, 5 runs (90 to 93 atoms): 38 to 9,352 s each on 16 vCPUs (AMD EPYC, Intel Xeon).", "r²SCAN+rVV10 single point on a slab in our DFT code, with a search for lower electronic states, 2 runs (90 to 93 atoms): 334 to 468 s each on 16 vCPUs (Intel Xeon).", "optB88-vdW single point on a slab in our DFT code, with a search for lower electronic states, 2 runs (90 to 93 atoms): 889 to 997 s each on 16 vCPUs (AMD EPYC).", "RPBE single point on a slab in our DFT code, with a search for lower electronic states, 2 runs (90 to 93 atoms): 1,175 to 1,584 s each on 16 vCPUs (AMD EPYC).", "searches for saddles and their ends with a learned potential, and not DFT (93 atoms): 21 s on one shared H100.", "rev-vdW-DF2 force constants of an adsorbate by finite differences in our DFT code (93 atoms): 589 s on 16 vCPUs (AMD EPYC)."]}